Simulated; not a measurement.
{"material": "amorphous Fe₈₅.₄B₁₃.₂Hf₁.₄", "nominal_atomic_percent": {"B": 13.2, "Fe": 85.4, "Hf": 1.4}, "how_its_cells_were_made": "The learned potential PET-OMat-S 1.0 cooled 4 melts of about 100 atoms (starting temperature 2500 to 2600 K) at 68 to 72 K/ps, with its pressure corrected to DFT's, to 45% of their starting temperature, and then to 300 K in a few ps. VASP, in r²SCAN at one k-point, with collinear spin from a ferromagnetic start, then relaxed each glass's atoms and volume at 0 K. So fast a quench leaves more disorder than a real glass has, and the composition may really crystallise or unmix.", "cell": "Number 2 of 4. One cell's values scatter about the glass's.", "atoms_in_the_cell": {"B": 12, "Fe": 83, "Hf": 2}, "structure": {"method": "A learned potential's quench, relaxed in r²SCAN by VASP.", "cubic_cell_side_angstrom": 10.337, "positions_angstrom": {"B": [[3.4, 6.74, 5.38], [5.19, 1.75, 2.9], [1.25, 5.59, 8.35], [5.89, 2.59, 8.17], [1.35, 5.58, 1.6], [2.24, 8.51, 3.05], [9.25, 3.77, 10.3], [9.09, 5.69, 5.06], [4.5, 1.31, 1.25], [6.66, 7.94, 8.15], [1.34, 2.13, 1.63], [5.58, 5.47, 0.71]], "Fe": [[7.57, 3.59, 8.81], [9.48, 0.43, 8.12], [0.72, 7.61, 1.93], [2.94, 4.35, 8.88], [5.12, 9.4, 7.92], [6.95, 0.52, 8.85], [7.13, 2.57, 2.49], [0.54, 1.54, 3.71], [5.94, 2.14, 0.01], [2.47, 10.08, 4.46], [5.35, 7.16, 6.68], [9.38, 7.44, 10.18], [8.81, 4.11, 6.58], [4.1, 7.91, 3.94], [7.13, 6.1, 9.28], [4.83, 9.73, 0.1], [0.72, 9.33, 9.86], [0.0, 1.96, 6.27], [1.01, 4.07, 10.31], [7.33, 6.62, 1.38], [6.0, 4.64, 7.28], [9.41, 7.98, 5.69], [2.82, 6.2, 3.06], [8.24, 4.64, 3.29], [9.72, 3.15, 2.05], [0.17, 1.48, 0.2], [4.3, 1.36, 8.86], [1.53, 6.6, 10.11], [3.3, 0.51, 6.69], [1.68, 3.84, 2.78], [8.79, 10.04, 0.0], [1.16, 3.93, 7.14], [2.77, 8.46, 0.93], [7.37, 4.29, 0.83], [0.11, 9.1, 3.81], [7.92, 6.58, 7.0], [1.59, 7.55, 4.98], [8.58, 2.42, 4.47], [7.23, 9.43, 6.55], [6.45, 7.5, 4.71], [5.17, 4.17, 9.49], [8.24, 1.97, 0.3], [8.48, 6.99, 3.49], [0.31, 5.94, 3.57], [9.6, 5.51, 1.22], [3.89, 3.7, 3.79], [0.91, 7.72, 7.93], [5.1, 9.53, 5.27], [3.08, 2.83, 0.4], [6.09, 3.16, 4.81], [9.6, 5.34, 8.84], [6.27, 8.53, 2.54], [6.9, 8.51, 10.18], [6.68, 0.85, 4.29], [0.08, 3.9, 4.72], [2.83, 9.4, 8.77], [4.29, 1.43, 4.72], [8.74, 8.49, 8.21], [9.74, 2.8, 8.53], [3.99, 3.23, 6.72], [0.23, 5.95, 6.43], [6.65, 0.31, 1.5], [3.41, 5.24, 0.91], [5.78, 5.55, 2.97], [4.72, 7.26, 1.5], [1.0, 9.8, 6.5], [8.81, 8.64, 1.81], [1.19, 10.17, 2.03], [9.15, 0.22, 5.37], [7.06, 5.28, 5.22], [5.6, 1.17, 6.69], [8.91, 0.73, 2.53], [3.21, 8.43, 6.58], [2.93, 5.99, 7.2], [2.98, 1.72, 2.72], [7.82, 1.87, 6.83], [7.91, 9.26, 3.99], [2.16, 2.41, 5.25], [4.18, 9.97, 2.59], [2.67, 0.54, 0.41], [2.25, 4.93, 5.14], [5.01, 3.51, 1.68], [4.72, 5.33, 5.2]], "Hf": [[1.74, 1.7, 8.4], [4.46, 7.01, 9.21]]}}, "density": {"method": "The volume that VASP's r²SCAN gave after the learned potential's quench.", "known_error": "Against 31 measured amorphous metals it was 3% high on average, and its root-mean-square error in a change was 9%.", "g_per_cm3": 7.7}}